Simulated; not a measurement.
{"formula": "MgHg2S3", "space_group": "Cmc2_1", "property": "point defect", "of": {"defect": "interstitial Hg"}, "method": {"name": "r²SCAN+rVV10 supercell at one k-point, searched from several starting structures in PBEsol, corrected for its size, and set against HSE06's band edges", "program": "VASP 6.6.1, with our DFT code for the band edges and the permittivity, and pydefect 0.10.1 for the correction"}, "notes": ["Charges from +2 to 0 were calculated, in a supercell of 48 atoms whose images lie 9.8 Å apart. There, at one mean-value k-point, away from Γ, VASP relaxed eight defect structures with PBEsol, and then, with r²SCAN+rVV10, the best at each charge that the defect held. A relaxation stops, often at its first step in the second functional, once it is predicted to gain under 4 meV more in the first or 8 meV in the second, and that gain is counted. One that runs out of steps may have up to 50 meV left. The size correction (after Kumagai and Oba) uses a static permittivity of 12.3 to 14.3 by axis.", "Only its likeliest places were calculated, so a lower one may have been missed. Only the nearest neighbours are listed, so longer bonds may be left out.", "The remaining notes are on the crystal's structure and ground state.", "Without spin–orbit coupling, a narrow gap in r²SCAN+rVV10 of a compound of Sb, Te, Hg or Tl can be too wide as well as too narrow."], "caution": "Some of these results are doubtful; see the notes after them.", "structure": {"cell": {"a": 12.297, "b": 7.113, "c": 6.719}, "sites": [["Mg", "4a", 0, 0.1656, 0], ["Hg", "8b", 0.1652, 0.3282, 0.4989], ["S", "4a", 0, 0.1514, 0.3625], ["S", "8b", 0.1608, 0.3306, 0.8799]], "relaxed_in": "r²SCAN+rVV10", "starting_structure": "a calculated one from the Alexandria database"}, "values": {"host_band_gap_eV": 1.75, "stable_charges": [2, 0], "further_charges_may_be_stable": true, "transition_levels": [{"charges": "+2/0", "above_valence_band_eV": 1.69, "below_conduction_band_eV": 0.06}], "formation_energy_with_fermi_level_at_valence_band_top_eV": {"+2": -1.38, "0": 2.01}, "formation_energy_with_fermi_level_in_mid_gap_eV": 0.38, "growth_for_these_energies": {"favours_the_defect": "most", "chemical_potentials_from_elements_at_0_K_eV": {"Hg": 0.0}, "in_equilibrium_with": ["the phases into which the crystal would decompose, in its place", "elemental Hg"]}, "opposite_growth": {"chemical_potentials_from_elements_at_0_K_eV": {"Hg": -0.47}, "in_equilibrium_with": ["the phases into which the crystal would decompose, in its place", "solid HgS from the Materials Project", "solid MgS from the Materials Project", "solid MgS₂ (structure by analogy)"], "adds_to_formation_energy_eV": 0.47}}, "ground_state": {"method": "r²SCAN+rVV10", "program": "our DFT code", "energy_above_hull_meV_per_atom": 53, "magnetic_order": "none"}, "notes_on_the_results": {"notes": ["Aligned by the mean electrostatic potential, HSE06's valence-band top lies 0.37 eV below r²SCAN+rVV10's, and its conduction-band bottom 0.25 eV above r²SCAN+rVV10's, whose gap is 1.13 eV with the supercell's settings. These values leave out spin–orbit coupling, which narrows the ground state's gap by 0.03 eV. Unless it is said below, a deep level stays put while those edges move, so its depth changes by that edge's shift.", "The level (+2/0) takes more than one electron at once, but there the charge +1 lies 0.01 eV higher by a hydrogen-like estimate, so near that a negative U isn't shown.", "At a charge of +2, it has 2 S at 2.35 Å, and one Hg atom has moved 1.5 Å away from it. At a charge of 0, it has 2 Mg at 2.80 to 3.12 Å, 6 S at 2.86 to 3.34 Å and 4 Hg at 2.89 to 3.16 Å.", "These energies put the crystal 53 meV per atom above its competing phases of other formulas, so it is taken as level with them, which narrows the chemical potentials' range or fixes them.", "No run was made at a negative charge, since the search stops where PBEsol shows no level of the defect's own for more electrons, so such a state isn't ruled out.", "With the Fermi level less than 0.69 eV above the valence-band top its energy is below zero, so it would form until it had pushed the Fermi level back. No growth is in equilibrium with so unstable a crystal. Its own atoms' chemical potentials are on average 0.05 eV higher than those that are used, and one element's may be many times that, which would shift the formation energies, but not the levels."], "on_the_method": {"known_error": "This sort of defect wasn't checked systematically, but donors' levels deeper than 0.1 eV were 0.4 eV from measured ones on average, and anion vacancies' 0.6 eV; formation energies were 0.5 eV off for Schottky and Frenkel pairs, nearly all in halides, and a like calculation of neutral oxygen vacancies was 0.8 eV off."}}, "run_times": {"this_property": ["Our DFT code, r²SCAN single point, 2 runs (12 atoms): 12 s (36 k-points) and 14 s (128 k-points) on 4 vCPUs (AMD EPYC).", "Our DFT code, r²SCAN single point with band energies, 2 runs (12 atoms, 36 k-points): 11 s (bands at 4 k-points) and 29 s (bands at 57 k-points) on 4 vCPUs (AMD EPYC).", "Our DFT code, HSE06 single point (12 atoms, 64 k-points): 79 s on 16 vCPUs (AMD EPYC).", "Our DFT code, r²SCAN single point with band energies (12 atoms, 64 k-points, bands at 4 k-points): 18 s on 4 vCPUs (AMD EPYC).", "Our DFT code, r²SCAN DFPT Γ-point phonons, permittivity and Born charges with their ground state (12 atoms, 96 k-points, 288-point k-mesh for the density and further k-points of its own for the field's response): 2.7 min on 16 vCPUs (AMD EPYC).", "pydefect, finite-size charge corrections, 12 runs: 2 to 4 s each on 4 vCPUs (AMD EPYC), summing to 31 s.", "Its runs, timed or not, include those on the perfect crystal, and any on an element, but not those behind its hull of competing phases."]}}